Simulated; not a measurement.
{"formula": "HfZrO4", "space_group": "P2_1/c", "property": "orbital make-up of the electronic states", "method": {"name": "r²SCAN, with Löwdin's projections of the states", "program": "our DFT code", "known_error": "In our tests on 61 crystals, our DFT code and VASP agreed within 0.05 eV on a centre and 1 point on a share nine times in ten, but another choice of orbitals often changes a share by 10 to 60% of itself, and typically moves a centre by 0.1 eV, or by 0.3 for an early metal's d and 0.7 for a metal's p."}, "notes": ["Our DFT code projects the states on free atoms' orbitals, made orthogonal by Löwdin's method, and our own script averages over energy, so counts and shares are approximate.", "A shell's centre is the mean energy of the middle 80% of its filled states, over all its element's atoms, and its marks are the means around their 10% and 90% points. Its count includes its share of the bonds, so a formally empty shell has one too.", "What a shell has below the lowest energy that is counted, as in the 2s bands of N, O and F, is left out, so its count can be short.", "Energies are from the valence-band top, and states are counted down to −12 eV. A shell may have gaps between its marks, so its centre is a mean and needn't be a level. Weight in a distant band can pull a mark far out, and the centre too.", "The shares of the highest filled and the lowest empty state are means over any states that are degenerate with them. Those within 0.3 eV can differ, since a flatter band nearby can outweigh that state.", "The rest of the states lies in shells that aren't named, such as most elements' outer s, or in no orbital, as between the atoms. Most metals' empty p shells aren't projected on, so their neighbours' counts and shares take in part of that weight.", "These states are calculated without spin–orbit coupling, which would split Hf 5d.", "The remaining notes are on the crystal's structure and ground state.", "The gap in r²SCAN is typically 20 to 30% too narrow, by our tests."], "caution": "The crystal's structure or ground state is in some doubt; see the notes after the results.", "values": {"filled_shells": {"Hf 5d": {"electrons_per_atom": 1.6, "centre_eV": -3.28, "lower_mark_eV": -4.4, "upper_mark_eV": -1.5}, "Zr 4d": {"electrons_per_atom": 1.7, "centre_eV": -3.3, "lower_mark_eV": -4.4, "upper_mark_eV": -1.5}, "O 2p": {"electrons_per_atom": 4.9, "centre_eV": -2.28, "lower_mark_eV": -4.1, "upper_mark_eV": -0.8}}, "shares_within_0.3_eV_of_the_valence_band_top_percent": {"O 2p": 99, "the rest": 1}, "shares_within_0.3_eV_of_the_conduction_band_bottom_percent": {"Zr 4d": 65, "Hf 5d": 24, "O 2p": 7, "the rest": 5}, "shares_of_the_highest_filled_state_percent": {"O 2p": 99}, "shares_of_the_lowest_empty_state_percent": {"Zr 4d": 64, "Hf 5d": 24, "O 2p": 6, "the rest": 6}}, "structure": {"cell": {"a": 5.834, "b": 4.853, "c": 5.833, "beta": 112.55}, "sites": [["Hf", "2a", 0, 0, 0], ["Zr", "2d", 0.5, 0, 0.5], ["O", "4e", 0.151, 0.1963, 0.3452], ["O", "4e", 0.3456, 0.6929, 0.6507]], "relaxed_in": "r²SCAN", "starting_structure": "a calculated one from the Materials Project"}, "ground_state": {"method": "r²SCAN", "program": "our DFT code", "energy_above_hull_meV_per_atom": 52, "magnetic_order": "none"}, "notes_on_the_results": {"notes": ["The remaining notes are on the crystal's structure and ground state.", "Another structure of this formula, one from the Materials Project in space group I4_1md, lies 14 meV per atom below the crystal."]}, "run_times": {"this_property": ["Our DFT code, r²SCAN single point with density of states (12 atoms, 5×5×5 k-mesh, 1,452-point k-mesh for the density of states): 24 s on 16 vCPUs (AMD EPYC)."]}}